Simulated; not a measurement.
{"formula": "MgHfIrAl", "space_group": "F-43m", "property": "band gap under pressure", "method": {"name": "r²SCAN, from cells of slightly less and more volume with the shape and atoms relaxed, at 0 K", "program": "dft", "known_error": "In our tests of r²SCAN on nine mostly stiff crystals without moments, the gap's dE/d ln V was on average 1.0 eV from the measured one and its dE/dP 7 meV per GPa, though a soft crystal's error per GPa can be many times that."}, "notes": ["The slopes leave out spin–orbit coupling, which can change them.", "The remaining notes are on the crystal's structure and ground state.", "In an intermetallic compound, boride, carbide or silicide of a transition metal, the gap in r²SCAN can be too wide as well as too narrow."], "structure": {"cell": {"a": 6.387}, "sites": [["Mg", "4a", 0, 0, 0], ["Hf", "4c", 0.25, 0.25, 0.25], ["Ir", "4b", 0.5, 0.5, 0.5], ["Al", "4d", 0.75, 0.75, 0.75]], "relaxed_in": "r²SCAN", "starting_structure": "a calculated one from the Open Quantum Materials Database"}, "values": {"gap_slope_with_pressure_meV_per_GPa": 16.8, "gap_slope_with_log_volume_eV": -2.65, "least_direct_gap_slope_with_log_volume_eV": -2.27, "hydrostatic_bulk_modulus_GPa": 157}, "ground_state": {"method": "r²SCAN", "program": "dft", "energy_above_hull_meV_per_atom": 56, "band_gap_eV": 1.22, "band_gap_with_spin_orbit_eV": 1.21, "magnetic_order": "none"}, "notes_on_the_results": {"notes": ["With 2% less and more volume (steps of 0.02 in ln V), and the shape and atoms relaxed, the pressure changes by +3.28 and −3.01 GPa, which is a bulk modulus of 157 GPa.", "The r²SCAN gap changes by +53 meV when squeezed and by −53 meV when stretched, so dE/d ln V is −2.65 eV and dE/dP is 16.8 meV per GPa.", "The least direct gap changes by +45 meV when squeezed and by −46 meV when stretched, so its dE/d ln V is −2.27 eV and its dE/dP is 14.4 meV per GPa."]}, "run_times": {"this_property": ["r²SCAN relaxation in a fixed cell, 3 runs (4 atoms, 8×8×8 k-mesh, 1 step): 9 s each on 4 vCPUs (Intel Xeon), summing to 27 s.", "r²SCAN single point with band energies, 3 runs (4 atoms, 5×5×5 k-mesh, bands at 32 k-points): 5 to 6 s each on 4 vCPUs, summing to 17 s.", "Together these used 2.9 vCPU-minutes."]}}